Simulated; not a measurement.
{"formula": "CaNb2O6", "space_group": "Pbam", "property": "Seebeck coefficient against doping and temperature", "of": {"carriers": "holes"}, "method": {"name": "Boltzmann equation at a constant relaxation time, on r²SCAN's bands with spin–orbit coupling", "program": "The DFT code and BoltzTraP2 26.3.1", "known_error": "In our only tests with gaps over 1 eV in r²SCAN, on three oxides and TiCoSb, whose gaps reach 2.2 eV, it fell short of all 14 measured coefficients, typically by a third. Our checks add no k-points between the lines that a note describes, so a value can occasionally be off by several times what they show, above all where many bands cross near an edge, as in a supercell."}, "notes": ["Each mass is that of one parabolic band with as many holes and the same conductivity or Seebeck coefficient.", "The values without an axis are for grains of all orientations side by side.", "While one sign of carrier conducts, the coefficient depends on how the relaxation time changes with energy, and not on its length. The second set of values has scattering in proportion to the density of states, which in doped crystals missed measurements by more, nearly always falling short, and sometimes had the wrong sign.", "Doping only moves the Fermi level in the static crystal's bands, which is crude at 10²¹ per cm³. Phonon drag and polarons are left out, and whether the crystal can be so doped or so heated isn't calculated.", "The remaining notes are on the crystal's structure and ground state.", "In a wide-gap oxide of Ti, V, Nb, Ta, Mo or W, the gap in r²SCAN is typically 0 to 15% below the measured edge of absorption, by our tests."], "caution": "Some of these results are doubtful; see the notes after them.", "values": {"net_doping_per_cm3": [1e+18, 1e+19, 1e+20, 1e+21], "seebeck_coefficient_microvolt_per_K": {"300 K": [666, 468, 272, 101], "600 K": [748, 550, 353, 164], "900 K": [794, 596, 398, 205]}, "seebeck_coefficient_with_scattering_by_density_of_states_microvolt_per_K": {"300 K": [629, 431, 238, 67], "600 K": [706, 508, 311, 124], "900 K": [750, 552, 354, 162]}, "seebeck_coefficient_by_axis_microvolt_per_K": {"a": {"300 K": [655, 457, 264, 99], "600 K": [738, 540, 343, 152], "900 K": [778, 579, 381, 186]}, "b": {"300 K": [663, 465, 269, null], "600 K": [null, null, null, null], "900 K": [null, null, null, null]}, "c": {"300 K": [670, 472, 276, 108], "600 K": [759, 560, 363, 176], "900 K": [805, 607, 409, 215]}}, "conductivity_over_relaxation_time_1e18_per_ohm_m_s": {"300 K": [0.011, 0.11, 1.1, 10], "600 K": [0.01, 0.1, 1.0, 9.8], "900 K": [0.0093, 0.093, 0.93, 8.9]}, "conductivity_over_relaxation_time_by_axis_1e18_per_ohm_m_s": {"a": {"300 K": [0.0045, 0.045, 0.44, 4.1], "600 K": [0.0039, 0.039, 0.39, 3.6], "900 K": [0.0034, 0.034, 0.33, 3.1]}, "b": {"300 K": [0.01, 0.1, 1.0, null], "600 K": [null, null, null, null], "900 K": [null, null, null, null]}, "c": {"300 K": [0.018, 0.18, 1.8, 18], "600 K": [0.018, 0.18, 1.8, 18], "900 K": [0.017, 0.17, 1.7, 17]}}, "fermi_level_below_the_valence_band_top_eV": {"300 K": [-0.14, -0.08, -0.01, 0.09], "600 K": [-0.33, -0.21, -0.09, 0.06], "900 K": [-0.54, -0.36, -0.18, 0.02]}, "conductivity_mass_in_electron_masses": {"300 K": [2.6, 2.6, 2.6, 2.7], "600 K": [2.8, 2.8, 2.8, 2.9], "900 K": [3.0, 3.0, 3.0, 3.2]}, "seebeck_mass_in_electron_masses": {"300 K": [3.8, 3.8, 3.8, 3.6], "600 K": [3.6, 3.6, 3.6, 3.5], "900 K": [3.4, 3.4, 3.4, 3.3]}, "highest_power_factor_over_relaxation_time_1e10_W_per_m_K2_s": {"300 K": 11, "600 K": 26, "900 K": 37}, "doping_at_that_power_factor_per_cm3": {"300 K": 5e+20, "600 K": 1e+21, "900 K": 1e+21}, "seebeck_coefficient_at_that_power_factor_microvolt_per_K": {"300 K": 146, "600 K": 164, "900 K": 205}, "gap_of_these_bands_eV": 3.16}, "structure": {"cell": {"a": 5.53, "b": 11.225, "c": 3.792}, "sites": [["Ca", "2a", 0, 0, 0], ["Nb", "4h", 0.0399, 0.3578, 0.5], ["O", "4g", 0.1126, 0.3764, 0], ["O", "4h", 0.1068, 0.7888, 0.5], ["O", "4h", 0.2322, 0.5375, 0.5]], "relaxed_in": "r²SCAN", "starting_structure": "a guess, made by putting other elements into another crystal's structure, and relaxing or resizing it with learned potentials"}, "ground_state": {"method": "r²SCAN", "program": "dft", "energy_above_hull_meV_per_atom": 61, "magnetic_order": "none"}, "notes_on_the_results": {"notes": ["The bands have a gap of 3.16 eV, against a gap of 3.16 eV without spin–orbit coupling.", "Within 0.3 eV of their top, the valence bands have maxima at a point near k = (0.21, 0, 0.5) (2 valleys), at the zone-boundary point k = (0, 0, 0.5) (one valley, 0.09 eV lower), at the zone-boundary point k = (0.5, 0.5, 0.5) (one valley, 0.13 eV lower) and at a point near k = (0, 0.33, 0.5) (2 valleys, 0.20 eV lower). Here k is in the reciprocal axes of the conventional cell. Valleys with a barrier of under 15 meV between them count as one. Where two bands cross, the interpolation can make the crossing look like a valley.", "The sums count the calculated bands' states within 1.2 eV of the band edges, with BoltzTraP2's limit on the Fermi function's argument (fd._FD_XMAX) set to 60. For the second set, our script finds the mean squared velocity at each energy in bins of 0.005 meV, on up to eight randomly shifted k-meshes.", "BoltzTraP2 interpolated the bands from 366 k-points that symmetry leaves distinct, and misses further points near the edges by about 1 meV. The crystal's lattice planes lie up to 11.2 Å apart, so each k-point near a band edge was put on a line of 12 across the zone, at right angles to those planes. As a check, the sums were repeated with lines of half as many, and with a Fourier series that is smoother from one line to the next, each time with other random shifts. That changes the given tables of Seebeck coefficients and conductivities by 4% or less, with a coefficient's size taken as at least 86 μV/K and at most 500. Any that it changes by over 5%, or doesn't give, is null, as is an axis's coefficient wherever its conductivity is. So is any mass or power factor that rests on one, or itself changes by over 10%, or whose best doping isn't settled.", "The highest power factor is sought among the dopings of 10¹⁷ to 10²¹ per cm³ that give the coefficient the carriers' own sign, and leave the Fermi level within 0.5 eV of the gap. At 600 and 900 K it is still rising at one of those limits.", "The remaining notes are on the crystal's structure and ground state.", "The crystal lies 61 meV per atom above another structure of this formula, a measured one (COD 9000191) in space group Pbcn."]}, "run_times": {"this_property": ["r²SCAN+SOC single point with band energies, 3 runs (18 atoms, 40 k-points): from 38 s (bands at 42 k-points) to 96 s (bands at 32 k-points) on 16 vCPUs (Intel Xeon), summing to 3.8 min.", "r²SCAN+SOC single point with band energies (18 atoms, 40 k-points, bands at 207 k-points): 54 s on 16 vCPUs (Intel Xeon).", "BoltzTraP2, band interpolation and Boltzmann transport, 3 runs (18 atoms, 16 bands): from 27 s (366 irreducible k-points) to 31 s (229 irreducible k-points) on 4 vCPUs (AMD EPYC), summing to 85 s.", "BoltzTraP2, band interpolation and search for valleys (18 atoms, 16 bands, 165 irreducible k-points): 2 s on 4 vCPUs (Intel Xeon).", "Together these used 80 vCPU-minutes."]}}